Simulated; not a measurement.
{"formula": "SrLaY2Fe", "space_group": "P4/mmm", "property": "altermagnetism and spin splitting", "method": {"name": "r²SCAN", "program": "dft", "known_error": "Its classing of a given order agreed with a second analysis for all 137 antiferromagnets in our tests, so it is as sure as the calculated order and structure."}, "notes": ["In the calculated order, spins are opposed in all of the Fe–Fe pairs at 5.49 Å and in none at 5.58 Å. The real crystal's pattern can be another.", "The remaining notes are on the crystal's structure and ground state.", "r²SCAN puts the magnetic metals Cr, Fe and Co too low in energy beside many of their compounds, so one that has been made can seem unstable, most of all where that element is among its competing phases.", "r²SCAN can give a metal moments that are too large, or that the real one lacks, and can choose the wrong order."], "values": {"is_altermagnet": false, "largest_spin_moment_within_a_sphere_μB": 1.71}, "structure": {"cell": {"a": 5.577, "c": 5.488}, "sites": [["Sr", "1a", 0, 0, 0], ["La", "1c", 0.5, 0.5, 0], ["Y", "2e", 0, 0.5, 0.5], ["Fe", "1d", 0.5, 0.5, 0.5]], "relaxed_in": "r²SCAN", "starting_structure": "a calculated one from the Alexandria database"}, "ground_state": {"method": "r²SCAN", "program": "dft", "energy_above_hull_meV_per_atom": 193, "magnetic_order": "antiferromagnetic"}, "notes_on_the_results": {"notes": ["It isn't an altermagnet, since a translation takes one spin's atoms to the other's, which makes the two spins' bands the same at every k-point. None of the orders that were searched is one."]}}